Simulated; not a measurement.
{"material": "amorphous SiO₂/largely crystalline HfO₂ with an oxide layer of 50% Ba and 50% Li", "family": "dipole layers between amorphous silica and largely crystalline hafnia", "design": {"dopant": "Li", "codopant": "Ba", "share": 50}, "added_cations_1e14_per_cm2": {"Ba": 3.63, "Li": 3.63}, "method": "Learned potentials made this structure. NEP89 quenched the two films, and PET-MAD relaxed them, and then, with every mass set to 25 u, melted the middle of the stack at 5000 K, held it at 3200 K for 4.5 ps, cooled it to 1400 K in 9 ps and then to 100 K, and relaxed it. r²SCAN at 500 eV (PAW, Γ point, dipole correction) then relaxed it for up to 12 steps, towards 0.12 eV/Å. Atoms tagged 0 stayed where the potentials put them, and those tagged 2 moved as one body. The undoped stacks' and crystalline oxides' values were calculated beforehand in the DFT code, with the same PAW files. A threshold shift is the vacuum step of a blank, which is the same stack with a layer of HfO₂, less this stack's.", "check_against_measurements": "This method missed its check: for six elements, differences between mean shifts were 0.32 V off, where 0.25 was allowed and predicting no change gives 0.44. That supports a large change's direction, and not its size. The other quantities are unchecked. No measured shift was compared for Ba. No measured shift was compared for Li.", "limits": "There is no silicon channel, gate metal or fixed charge, and the layer was put at the interface by hand. The potentials have no explicit long-range electrostatics. PET-MAD's energies favour large dipoles more than r²SCAN's do, so it probably exaggerates differences between layers. The slab's free faces can set its gap. The melt's height is fixed by an assumed volume for each oxide, which the added thickness mostly repeats.", "note": "This is one small glass. Its step scatters from glass to glass by 0.6 to 1.2 V, depending on the layer, so only the mean of many is a prediction. A state's shares are as the DFT code divides it among the atoms, and another division would give other shares.", "zero_of_the_shifts": "The blank only adds HfO₂ to HfO₂, which should shift nothing, yet its vacuum step lies 0.26 ± 0.05 V from that of the stack with no layer, for an unknown cause. So the zero of these shifts is unsure by about that much, and those from the blank were mostly more negative than the measured ones.", "threshold_shift_of_all_cells_V": {"mean": -1.158, "standard_error": 0.077, "cells": 126, "mean_from_the_stack_with_no_layer": -0.893}, "r2SCAN": {"vacuum_step_hafnia_less_silica_eV": -1.231, "slab_gap_eV": 3.706, "highest_filled_state_shares": {"O": 0.94, "Si": 0.05, "Hf": 0.0, "Li": 0.0, "Ba": 0.01}, "lowest_empty_state_shares": {"O": 0.41, "Si": 0.0, "Hf": 0.58, "Li": 0.0, "Ba": 0.0}, "threshold_shift_V": -0.377, "largest_force_left_eV_per_angstrom": 0.187, "dopants": {"Ba": {"effective_coordination_number": 6.43, "oxygen_bond_angstrom": 2.788, "share_of_its_oxygens_on_Si": 0.86, "share_of_its_oxygens_on_Hf": 0.48}, "Li": {"effective_coordination_number": 2.84, "oxygen_bond_angstrom": 1.975, "share_of_its_oxygens_on_Si": 0.58, "share_of_its_oxygens_on_Hf": 0.67}}, "Si_O_Si_bridges": 39, "oxygens_on_one_Si": 18, "O_O_bonds": 0}, "structure_from_the_learned_potentials": {"cell_angstrom": [10.5, 10.5, 28.0], "elements": "O O O Si O Si O Si O O O Si Si O Si O Si O O Si O O O Si Si O O O Si Si O Si O Si O Si O Si O Si O O Si O Si O O O O Si O O O O O O O O O O Si O Si O Si O O O O O Si O Hf Hf O Hf O O O O O O Hf O Hf Hf O Hf O Hf O O O O O Hf Hf Hf O O Hf O Hf O O O O Hf Hf O O O Hf O O O Hf O O Hf O O O Hf O O O O O O Hf O Hf O O O Hf O O Hf O O Hf O Li O Ba O Li Ba O Ba Li O O Ba O Li", "tags": "11101001101000111110100100000011100101010110010010110101001111001000111022211212212212111122111211121212112121212212112221222121211121221212122111111111111111", "positions_angstrom": [[2.796, 5.58, 9.711], [2.291, 2.364, 9.69], [4.446, 0.562, 9.614], [3.048, 6.274, 8.251], [6.267, 9.988, 11.908], [3.704, 4.766, 5.786], [3.866, 1.414, 7.297], [2.996, 0.973, 10.287], [2.385, 1.488, 16.474], [5.513, 8.206, 5.172], [9.183, 4.92, 12.574], [8.765, 9.824, 6.104], [5.03, 0.634, 8.113], [2.208, 0.648, 5.348], [1.423, 0.371, 15.726], [3.109, 0.852, 11.873], [5.626, 7.126, 8.833], [8.42, 8.398, 11.417], [8.375, 1.475, 9.667], [8.962, 6.721, 6.295], [5.472, 5.682, 9.554], [8.94, 5.704, 7.575], [10.147, 10.12, 5.26], [6.15, 9.535, 16.436], [7.987, 1.631, 8.091], [7.657, 6.452, 5.325], [0.04, 3.918, 8.732], [5.44, 9.821, 7.222], [5.764, 9.775, 5.615], [8.961, 4.293, 8.372], [1.064, 9.664, 16.863], [6.78, 8.576, 11.396], [0.239, 1.313, 8.609], [3.611, 1.467, 5.696], [2.461, 5.691, 5.183], [8.932, 5.133, 14.208], [8.666, 0.412, 7.294], [9.15, 1.638, 11.065], [1.766, 6.825, 7.43], [0.72, 10.274, 8.838], [6.324, 6.992, 7.369], [8.349, 4.444, 9.903], [4.244, 4.961, 10.397], [6.371, 1.542, 8.164], [6.106, 6.777, 5.763], [9.521, 0.248, 11.793], [8.414, 3.063, 7.442], [5.112, 5.533, 5.36], [0.432, 8.58, 12.184], [1.471, 6.856, 5.821], [6.321, 8.164, 9.856], [10.131, 9.358, 9.625], [4.819, 0.511, 5.02], [6.388, 4.215, 19.366], [8.879, 8.308, 6.7], [6.243, 7.486, 12.5], [3.632, 4.993, 7.407], [3.628, 3.132, 5.374], [7.748, 9.845, 16.715], [0.015, 2.516, 10.918], [9.812, 9.197, 11.225], [7.342, 5.37, 14.497], [1.202, 9.896, 5.766], [1.726, 8.403, 5.287], [8.103, 4.216, 11.503], [1.096, 9.805, 7.371], [4.09, 7.516, 8.45], [7.354, 10.024, 5.287], [8.186, 2.613, 11.936], [4.453, 3.424, 10.541], [0.725, 2.617, 9.437], [10.402, 6.494, 5.554], [4.14, 9.502, 22.546], [9.396, 9.497, 22.558], [5.286, 0.749, 22.98], [8.932, 6.233, 18.96], [3.942, 6.824, 18.241], [0.36, 2.497, 21.162], [4.134, 1.738, 18.533], [5.612, 6.001, 21.161], [5.282, 4.252, 22.976], [4.056, 5.711, 11.848], [4.136, 5.998, 22.546], [8.142, 2.497, 20.976], [7.802, 9.578, 18.772], [1.477, 0.749, 21.444], [9.467, 4.409, 19.433], [5.552, 5.748, 13.196], [5.394, 5.376, 16.542], [2.247, 5.989, 18.756], [0.363, 9.499, 21.163], [8.137, 6.0, 20.975], [1.509, 7.818, 19.353], [1.788, 4.138, 19.428], [3.962, 6.488, 14.384], [1.472, 7.748, 21.44], [9.396, 2.532, 19.011], [5.979, 2.48, 18.634], [7.076, 7.592, 19.283], [2.846, 0.754, 22.919], [3.71, 4.838, 15.41], [0.039, 7.743, 22.974], [7.058, 4.239, 16.317], [5.282, 7.749, 22.977], [10.028, 6.173, 14.758], [2.102, 10.106, 14.486], [8.1, 0.749, 22.937], [5.802, 7.0, 17.686], [4.137, 2.498, 22.548], [5.656, 9.267, 18.01], [2.885, 5.995, 20.957], [6.644, 4.629, 11.923], [1.473, 4.247, 21.441], [2.891, 9.51, 20.959], [1.778, 4.614, 14.715], [5.617, 9.502, 21.167], [2.297, 2.425, 18.357], [0.369, 5.989, 17.69], [2.842, 4.25, 22.915], [9.394, 2.494, 22.558], [0.357, 5.996, 21.158], [9.431, 0.374, 18.85], [8.097, 7.75, 22.932], [6.728, 4.25, 21.458], [0.039, 4.246, 22.976], [6.799, 0.777, 19.378], [2.89, 2.497, 20.958], [1.472, 0.819, 19.288], [2.843, 7.751, 22.909], [5.693, 2.83, 16.664], [0.541, 9.528, 18.724], [5.342, 0.055, 15.545], [9.391, 5.995, 22.557], [6.054, 7.986, 15.916], [8.096, 4.248, 22.932], [8.146, 9.507, 20.976], [0.532, 4.594, 16.27], [0.043, 0.746, 22.979], [4.903, 3.957, 14.147], [6.732, 0.75, 21.461], [9.442, 8.254, 18.628], [5.616, 2.499, 21.168], [6.727, 7.75, 21.458], [2.553, 4.475, 17.15], [4.356, 1.417, 16.355], [7.758, 5.82, 17.426], [4.311, 9.172, 13.64], [0.253, 2.891, 17.485], [1.568, 0.084, 12.739], [5.482, 2.003, 12.226], [9.143, 3.882, 15.319], [9.569, 8.956, 14.8], [4.38, 9.908, 19.401], [10.454, 0.848, 15.253], [7.996, 2.758, 17.636], [1.478, 6.051, 12.49], [2.0, 10.264, 9.806], [9.415, 2.035, 16.102]]}, "structure_after_r2SCAN": {"cell_angstrom": [10.5, 10.5, 28.0], "elements": "O O O Si O Si O Si O O O Si Si O Si O Si O O Si O O O Si Si O O O Si Si O Si O Si O Si O Si O Si O O Si O Si O O O O Si O O O O O O O O O O Si O Si O Si O O O O O Si O Hf Hf O Hf O O O O O O Hf O Hf Hf O Hf O Hf O O O O O Hf Hf Hf O O Hf O Hf O O O O Hf Hf O O O Hf O O O Hf O O Hf O O O Hf O O O O O O Hf O Hf O O O Hf O O Hf O O Hf O Li O Ba O Li Ba O Ba Li O O Ba O Li", "tags": "11101001101000111110100100000011100101010110010010110101001111001000111022211212212212111122111211121212112121212212112221222121211121221212122111111111111111", "positions_angstrom": [[2.86, 5.554, 9.698], [2.327, 2.482, 9.58], [4.424, 0.521, 9.59], [3.048, 6.274, 8.251], [6.279, 10.311, 11.738], [3.704, 4.766, 5.786], [3.866, 1.414, 7.297], [3.036, 1.12, 10.223], [2.208, 2.273, 16.297], [5.513, 8.206, 5.172], [9.172, 5.201, 12.436], [8.765, 9.824, 6.104], [5.03, 0.634, 8.113], [2.208, 0.648, 5.348], [1.303, 1.136, 15.516], [3.147, 1.182, 11.81], [5.638, 7.223, 8.818], [8.284, 8.541, 11.345], [8.412, 1.535, 9.665], [8.962, 6.721, 6.295], [5.528, 5.837, 9.654], [8.94, 5.704, 7.575], [10.147, 10.12, 5.26], [5.984, 10.352, 16.005], [7.987, 1.631, 8.091], [7.657, 6.452, 5.325], [0.04, 3.918, 8.732], [5.44, 9.821, 7.222], [5.764, 9.775, 5.615], [8.961, 4.293, 8.372], [0.826, 10.469, 16.633], [6.674, 8.868, 11.212], [0.264, 1.351, 8.538], [3.611, 1.467, 5.696], [2.461, 5.691, 5.183], [8.839, 5.68, 13.994], [8.666, 0.412, 7.294], [9.155, 1.711, 11.076], [1.766, 6.825, 7.43], [0.736, 10.323, 8.834], [6.324, 6.992, 7.369], [8.345, 4.504, 9.869], [4.334, 4.864, 10.283], [6.371, 1.542, 8.164], [6.106, 6.777, 5.763], [9.453, 0.314, 11.836], [8.414, 3.063, 7.442], [5.112, 5.533, 5.36], [0.287, 8.574, 12.172], [1.471, 6.856, 5.821], [6.311, 8.42, 9.659], [10.128, 9.438, 9.63], [4.819, 0.511, 5.02], [6.085, 5.082, 19.099], [8.879, 8.308, 6.7], [5.867, 7.815, 12.16], [3.632, 4.993, 7.407], [3.628, 3.132, 5.374], [7.585, 10.56, 16.343], [0.105, 2.455, 10.911], [9.728, 9.267, 11.21], [7.318, 6.196, 14.211], [1.202, 9.896, 5.766], [1.726, 8.403, 5.287], [8.116, 4.367, 11.467], [1.096, 9.805, 7.371], [4.09, 7.516, 8.45], [7.354, 10.024, 5.287], [8.263, 2.774, 11.924], [4.695, 3.346, 10.185], [0.744, 2.628, 9.395], [10.402, 6.494, 5.554], [3.834, 10.339, 22.25], [9.091, 10.334, 22.262], [4.981, 1.586, 22.684], [8.576, 7.043, 18.626], [3.677, 7.684, 17.939], [0.055, 3.334, 20.865], [3.839, 2.366, 18.457], [5.306, 6.838, 20.865], [4.977, 5.089, 22.679], [4.04, 5.307, 11.835], [3.83, 6.836, 22.249], [7.837, 3.335, 20.679], [7.504, 10.403, 18.432], [1.172, 1.586, 21.147], [9.149, 5.225, 19.06], [5.491, 6.065, 12.98], [5.132, 6.224, 16.244], [1.979, 6.817, 18.451], [0.058, 10.336, 20.866], [7.832, 6.838, 20.678], [1.207, 8.63, 19.062], [1.485, 4.971, 19.15], [3.783, 6.684, 14.03], [1.167, 8.585, 21.143], [9.005, 3.341, 18.668], [5.612, 3.32, 18.462], [6.752, 8.428, 18.961], [2.541, 1.591, 22.622], [3.644, 5.129, 15.291], [-0.266, 8.581, 22.677], [6.697, 4.96, 15.978], [4.977, 8.587, 22.68], [10.059, 6.613, 14.494], [2.102, 10.83, 14.379], [7.795, 1.587, 22.64], [5.512, 7.847, 17.331], [3.832, 3.336, 22.252], [5.444, 10.164, 17.581], [2.58, 6.833, 20.66], [6.665, 4.772, 11.907], [1.168, 5.084, 21.144], [2.586, 10.347, 20.662], [1.733, 4.843, 14.541], [5.312, 10.339, 20.87], [2.058, 3.212, 18.2], [0.201, 6.752, 17.319], [2.537, 5.088, 22.618], [9.089, 3.332, 22.261], [0.052, 6.833, 20.861], [9.129, 1.193, 18.519], [7.792, 8.587, 22.635], [6.422, 5.087, 21.161], [-0.266, 5.083, 22.679], [6.521, 1.6, 19.086], [2.584, 3.334, 20.661], [1.158, 1.618, 19.028], [2.538, 8.588, 22.612], [5.029, 3.779, 16.605], [0.236, 10.335, 18.475], [5.253, 0.91, 15.079], [9.086, 6.832, 22.26], [5.72, 8.81, 15.517], [7.791, 5.086, 22.635], [7.841, 10.344, 20.679], [0.394, 5.23, 16.005], [-0.262, 1.584, 22.682], [5.347, 4.437, 14.303], [6.426, 1.588, 21.164], [9.147, 9.051, 18.326], [5.311, 3.337, 20.871], [6.422, 8.588, 21.162], [2.39, 5.229, 16.957], [4.13, 2.032, 16.142], [7.456, 6.632, 17.074], [4.065, 9.525, 13.415], [-0.018, 3.603, 17.26], [1.564, 1.254, 12.814], [5.518, 2.258, 12.304], [8.895, 4.492, 15.147], [9.66, 9.463, 14.601], [4.117, 10.904, 18.986], [10.415, 1.604, 14.84], [7.528, 3.518, 17.338], [1.514, 6.207, 12.302], [1.99, 10.4, 9.838], [9.254, 2.667, 15.714]]}, "run_times": ["melt and quench of 2 cells with the learned potential PET-MAD, 64 runs (158 atoms): 1,966 to 4,964 s each on 4 vCPUs (AMD EPYC, Intel Xeon).", "r²SCAN relaxation, 126 runs (158 atoms): 101 to 1,729 s each on 16 vCPUs (AMD EPYC, Intel Xeon).", "HSE06 single point, 4 runs (158 atoms): 410 to 620 s each on 16 vCPUs (AMD EPYC)."]}